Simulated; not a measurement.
{"material": "amorphous SiO₂/largely crystalline HfO₂ with an oxide layer of Al, at 10.9×10¹⁴ cations/cm²", "family": "thinner and thicker dipole layers between amorphous silica and largely crystalline hafnia", "design": {"dopant": "Al", "codopant": null, "share": 50, "cations": 12}, "added_cations_1e14_per_cm2": {"Al": 10.88}, "method": "Learned potentials made this structure. NEP89 quenched the two films, and PET-MAD relaxed them, and then, with every mass set to 25 u, melted the middle of the stack at 5000 K, held it at 3200 K for 4.5 ps, cooled it to 1400 K in 9 ps and then to 100 K, and relaxed it. r²SCAN at 500 eV (PAW, Γ point, dipole correction) then relaxed it for up to 12 steps, towards 0.12 eV/Å. Atoms tagged 0 stayed where the potentials put them, and those tagged 2 moved as one body. The undoped stacks' and crystalline oxides' values were calculated beforehand in the DFT code, with the same PAW files. A threshold shift is the vacuum step of a blank, which is the same stack with a layer of HfO₂, less this stack's. The blank's layer has as many cations as this one. What HSE06 adds to the blank is taken from a blank with eight. No cell was tested for whether bonds still join the silica to the hafnia.", "check_against_measurements": "At this dose the method failed its check. With La, Al and Y, mean shifts from the blank were 0.37 V off, where predicting no shift gives 0.29, though the three came out in the measured order. From the stack with no layer, which wasn't the check's zero, they were 0.20 V off. The measured values were interpolated or scaled from other doses, and the other elements and quantities are unchecked at this one. Measured with Al alone, in other stacks: +40 mV for each 10¹⁴/cm² (Suarez-Segovia et al., IEEE Electron Device Letters), and +0.12 V for 0.56 nm of its oxide (Zheng et al., IEEE Transactions on Electron Devices, 2022).", "limits": "There is no silicon channel, gate metal or fixed charge, and the layer was put at the interface by hand. The potentials have no explicit long-range electrostatics. PET-MAD's energies favour large dipoles more than r²SCAN's do, so it probably exaggerates differences between layers. The slab's free faces can set its gap. The melt's height is fixed by an assumed volume for each oxide, which the added thickness mostly repeats.", "note": "This is one small glass. Its step scatters from glass to glass by 0.6 to 1.2 V, depending on the layer, so only the mean of many is a prediction. A state's shares are as the DFT code divides it among the atoms, and another division would give other shares.", "zero_of_the_shifts": "The blank only adds HfO₂ to HfO₂, which should shift nothing, yet its vacuum step lies 0.41 ± 0.05 V from that of the stack with no layer, for an unknown cause. So the zero of these shifts is unsure by about that much, and those from the blank were mostly more negative than the measured ones.", "threshold_shift_of_all_cells_V": {"mean": 0.295, "standard_error": 0.088, "cells": 125, "mean_from_the_stack_with_no_layer": 0.718}, "r2SCAN": {"vacuum_step_hafnia_less_silica_eV": -3.067, "slab_gap_eV": 3.281, "highest_filled_state_shares": {"O": 0.96, "Si": 0.03, "Hf": 0.0, "Al": 0.01}, "lowest_empty_state_shares": {"O": 0.4, "Si": 0.0, "Hf": 0.59, "Al": 0.01}, "threshold_shift_V": 2.019, "largest_force_left_eV_per_angstrom": 0.365, "dopants": {"Al": {"effective_coordination_number": 3.95, "oxygen_bond_angstrom": 1.778, "share_of_its_oxygens_on_Si": 0.34, "share_of_its_oxygens_on_Hf": 0.47}}, "Si_O_Si_bridges": 42, "oxygens_on_one_Si": 12, "O_O_bonds": 0}, "structure_from_the_learned_potentials": {"cell_angstrom": [10.5, 10.5, 29.0], "elements": "O O Si O O Si O O O O Si Si O Si O O Si Si Si O Si O O O Si Si O O O O Si Si O O O O Si O O O O O Si O Si Si O Si O O O O Si O O O O O O O O Si O Si Si Si O O Si O O O O O Hf O O O O O O Hf Hf Hf Hf O Hf Hf O O O O O O O Hf O Hf O O O O O O Hf O Hf Hf O O Hf O Hf O O O O O Hf Hf Hf O O Hf O O O Hf O O O Hf Hf O O Hf O O O O Hf Hf O O Al O Al O O O O Al Al Al O O Al Al O O O O Al O O Al O O Al O O Al O Al", "tags": "100111001101111001110010100101000110100000010100001100010110011111110101211221212111122111112222212112211222112221221111111122221112212212112222111111111111111111111111111111", "positions_angstrom": [[6.744, 9.825, 15.139], [4.109, 6.675, 7.29], [1.584, 4.051, 7.814], [5.17, 10.31, 12.529], [6.75, 6.096, 11.19], [1.507, 4.416, 10.979], [2.352, 7.379, 5.537], [8.678, 5.124, 7.431], [3.985, 1.936, 10.087], [9.285, 1.589, 10.965], [1.629, 8.667, 6.258], [7.823, 6.984, 12.012], [9.621, 9.178, 14.763], [1.667, 8.981, 9.418], [6.652, 1.862, 10.722], [1.655, 8.47, 7.884], [7.398, 9.168, 8.347], [0.671, 9.167, 15.228], [8.078, 2.68, 10.798], [2.343, 3.164, 11.561], [3.836, 0.393, 6.116], [2.869, 3.189, 7.346], [3.658, 7.445, 12.787], [0.127, 3.354, 7.65], [3.111, 6.974, 11.351], [7.943, 5.652, 6.067], [7.91, 9.407, 5.247], [0.096, 9.285, 9.62], [6.96, 10.434, 7.427], [2.093, 7.914, 10.531], [5.672, 6.67, 7.71], [6.789, 10.482, 5.806], [5.194, 10.15, 5.565], [2.673, 10.216, 9.65], [0.708, 8.806, 16.833], [5.534, 3.272, 6.472], [9.351, 9.015, 10.584], [0.074, 8.82, 5.77], [6.182, 8.06, 8.406], [6.534, 6.389, 6.379], [7.602, 4.289, 5.194], [2.514, 9.981, 5.864], [3.943, 3.288, 6.116], [5.398, 10.327, 10.04], [9.007, 8.393, 5.973], [6.215, 0.426, 11.43], [3.984, 0.674, 7.721], [2.973, 6.073, 6.284], [8.116, 2.613, 7.097], [3.692, 1.853, 5.362], [9.91, 1.476, 13.548], [1.726, 4.425, 9.375], [9.042, 3.619, 7.945], [3.614, 4.779, 5.462], [7.008, 1.477, 5.161], [4.357, 6.698, 10.346], [8.846, 6.849, 5.42], [2.244, 5.667, 11.683], [8.49, 3.49, 9.453], [8.65, 8.45, 7.571], [5.913, 5.393, 8.678], [4.059, 0.509, 9.356], [8.018, 3.58, 12.121], [9.179, 0.73, 12.335], [3.939, 2.935, 11.356], [5.504, 5.553, 10.293], [8.961, 7.482, 10.941], [4.853, 4.216, 10.909], [7.038, 2.917, 5.931], [7.993, 9.588, 9.812], [1.665, 5.462, 7.036], [4.412, 2.434, 12.812], [0.311, 5.998, 23.832], [6.583, 6.096, 19.896], [2.377, 4.259, 19.52], [7.952, 7.739, 21.823], [5.231, 0.744, 22.018], [9.242, 4.336, 18.348], [7.996, 2.487, 23.778], [9.302, 7.686, 18.357], [0.306, 2.498, 23.837], [5.017, 9.427, 18.652], [2.416, 7.684, 19.776], [0.904, 4.39, 15.714], [5.136, 6.067, 18.555], [0.304, 9.5, 23.839], [6.704, 4.238, 23.405], [7.856, 7.732, 19.74], [1.31, 9.348, 19.73], [1.31, 3.985, 17.771], [1.266, 2.605, 19.897], [3.776, 7.744, 18.292], [7.952, 4.236, 21.82], [7.996, 9.484, 23.784], [5.231, 4.244, 22.015], [1.454, 7.749, 23.41], [10.481, 0.746, 22.021], [10.363, 2.497, 18.253], [2.701, 7.755, 21.823], [1.565, 8.083, 14.481], [9.073, 9.523, 20.166], [7.951, 0.735, 21.825], [5.231, 7.747, 22.017], [6.31, 4.291, 18.142], [2.401, 0.819, 19.686], [10.479, 7.748, 22.023], [4.116, 2.494, 22.304], [6.702, 7.739, 23.408], [6.542, 2.328, 19.811], [3.803, 4.451, 17.941], [1.452, 0.748, 23.413], [8.001, 5.983, 23.778], [9.367, 2.493, 22.307], [3.812, 2.643, 19.989], [5.555, 2.492, 23.832], [2.747, 9.5, 23.783], [1.195, 6.152, 19.23], [10.426, 2.583, 16.175], [5.212, 2.375, 18.413], [10.337, 9.605, 18.344], [7.812, 4.244, 19.713], [9.032, 2.44, 20.093], [3.892, 0.717, 18.297], [7.771, 0.658, 19.682], [2.702, 4.246, 21.819], [2.752, 5.999, 23.774], [2.749, 2.502, 23.781], [9.369, 5.992, 22.306], [4.68, 0.789, 15.128], [5.313, 5.912, 16.399], [10.152, 5.876, 16.441], [9.365, 9.495, 22.31], [6.7, 0.739, 23.41], [6.542, 9.406, 19.954], [5.558, 5.992, 23.829], [4.119, 5.995, 22.301], [3.753, 5.928, 20.137], [10.481, 4.243, 22.021], [2.64, 5.734, 15.333], [3.78, 9.506, 20.229], [1.456, 4.246, 23.408], [4.114, 9.496, 22.308], [5.554, 9.492, 23.836], [2.702, 0.753, 21.826], [8.82, 5.843, 15.052], [1.333, 0.124, 15.075], [6.39, 4.024, 16.179], [6.279, 0.348, 17.883], [9.061, 5.976, 20.192], [8.621, 6.08, 13.134], [7.247, 8.219, 12.872], [6.073, 7.497, 16.008], [8.02, 8.783, 14.349], [0.63, 1.647, 14.787], [1.057, 0.805, 18.196], [6.488, 2.338, 16.637], [5.14, 9.782, 14.152], [9.367, 4.496, 12.666], [7.696, 7.322, 15.378], [9.028, 0.704, 18.114], [4.701, 3.604, 15.436], [7.563, 0.381, 12.496], [10.068, 6.01, 18.276], [10.164, 4.621, 14.243], [10.489, 4.411, 11.392], [3.872, 4.912, 16.183], [7.709, 4.609, 15.405], [4.648, 8.241, 15.085], [3.077, 7.33, 14.405], [2.121, 2.771, 14.78], [9.749, 9.748, 11.977], [3.861, 2.324, 14.442], [6.251, 7.845, 17.826], [6.228, 0.728, 16.094]]}, "structure_after_r2SCAN": {"cell_angstrom": [10.5, 10.5, 29.0], "elements": "O O Si O O Si O O O O Si Si O Si O O Si Si Si O Si O O O Si Si O O O O Si Si O O O O Si O O O O O Si O Si Si O Si O O O O Si O O O O O O O O Si O Si Si Si O O Si O O O O O Hf O O O O O O Hf Hf Hf Hf O Hf Hf O O O O O O O Hf O Hf O O O O O O Hf O Hf Hf O O Hf O Hf O O O O O Hf Hf Hf O O Hf O O O Hf O O O Hf Hf O O Hf O O O O Hf Hf O O Al O Al O O O O Al Al Al O O Al Al O O O O Al O O Al O O Al O O Al O Al", "tags": "100111001101111001110010100101000110100000010100001100010110011111110101211221212111122111112222212112211222112221221111111122221112212212112222111111111111111111111111111111", "positions_angstrom": [[6.68, 9.714, 14.972], [4.109, 6.675, 7.29], [1.584, 4.051, 7.814], [5.119, 10.229, 12.386], [6.641, 6.114, 11.188], [1.493, 4.383, 10.945], [2.352, 7.379, 5.537], [8.678, 5.124, 7.431], [3.963, 1.875, 10.104], [9.265, 1.504, 10.913], [1.629, 8.667, 6.258], [7.789, 6.979, 11.904], [9.5, 9.018, 15.243], [1.619, 8.994, 9.391], [6.629, 1.761, 10.563], [1.655, 8.47, 7.884], [7.398, 9.168, 8.347], [0.637, 8.898, 15.431], [8.037, 2.573, 10.699], [2.318, 3.144, 11.567], [3.836, 0.393, 6.116], [2.869, 3.189, 7.346], [3.519, 7.51, 12.687], [0.127, 3.354, 7.65], [3.011, 6.955, 11.266], [7.943, 5.652, 6.067], [7.91, 9.407, 5.247], [0.058, 9.338, 9.595], [6.96, 10.434, 7.427], [1.969, 7.87, 10.473], [5.672, 6.67, 7.71], [6.789, 10.482, 5.806], [5.194, 10.15, 5.565], [2.636, 10.204, 9.664], [0.743, 8.446, 17.044], [5.534, 3.272, 6.472], [9.32, 8.941, 10.513], [0.074, 8.82, 5.77], [6.182, 8.06, 8.406], [6.534, 6.389, 6.379], [7.602, 4.289, 5.194], [2.514, 9.981, 5.864], [3.943, 3.288, 6.116], [5.367, 10.246, 9.938], [9.007, 8.393, 5.973], [6.182, 0.345, 11.305], [3.984, 0.674, 7.721], [2.973, 6.073, 6.284], [8.116, 2.613, 7.097], [3.692, 1.853, 5.362], [9.893, 1.192, 13.484], [1.781, 4.417, 9.369], [9.042, 3.619, 7.945], [3.614, 4.779, 5.462], [7.008, 1.477, 5.161], [4.261, 6.646, 10.292], [8.846, 6.849, 5.42], [2.182, 5.645, 11.684], [8.494, 3.464, 9.441], [8.65, 8.45, 7.571], [5.913, 5.393, 8.678], [4.027, 0.47, 9.329], [7.908, 3.495, 11.996], [9.11, 0.599, 12.243], [3.912, 2.904, 11.334], [5.439, 5.531, 10.258], [8.91, 7.397, 10.786], [4.816, 4.184, 10.882], [7.038, 2.917, 5.931], [7.959, 9.576, 9.821], [1.665, 5.462, 7.036], [4.389, 2.422, 12.797], [-0.383, 5.852, 23.379], [5.954, 5.91, 19.552], [1.785, 4.121, 19.173], [7.257, 7.593, 21.37], [4.536, 0.598, 21.565], [8.653, 4.175, 17.922], [7.301, 2.342, 23.324], [8.726, 7.524, 17.933], [-0.389, 2.352, 23.384], [4.4, 9.308, 18.198], [1.74, 7.633, 19.193], [0.628, 4.211, 15.465], [4.539, 5.926, 18.199], [-0.39, 9.355, 23.385], [6.009, 4.093, 22.952], [7.2, 7.584, 19.274], [0.582, 9.266, 19.524], [0.741, 3.842, 17.501], [0.64, 2.42, 19.529], [3.28, 7.586, 17.856], [7.257, 4.091, 21.366], [7.301, 9.338, 23.33], [4.536, 4.098, 21.562], [0.759, 7.603, 22.956], [9.786, 0.6, 21.568], [9.778, 2.326, 17.892], [2.007, 7.609, 21.369], [1.39, 7.835, 14.537], [8.396, 9.363, 19.713], [7.257, 0.59, 21.372], [4.536, 7.601, 21.564], [5.792, 4.155, 17.726], [1.754, 0.64, 19.259], [9.784, 7.603, 21.569], [3.421, 2.349, 21.851], [6.007, 7.594, 22.955], [5.867, 2.222, 19.37], [3.274, 4.268, 17.594], [0.757, 0.603, 22.959], [7.306, 5.837, 23.325], [8.672, 2.347, 21.853], [3.206, 2.501, 19.569], [4.86, 2.346, 23.379], [2.052, 9.354, 23.329], [0.583, 5.989, 18.916], [10.137, 2.376, 15.888], [4.532, 2.272, 17.953], [9.702, 9.401, 17.994], [7.196, 4.071, 19.274], [8.374, 2.283, 19.667], [3.269, 0.601, 17.875], [7.094, 0.537, 19.229], [2.008, 4.101, 21.366], [2.058, 5.853, 23.32], [2.055, 2.356, 23.328], [8.674, 5.847, 21.853], [4.581, 0.585, 14.953], [4.847, 5.802, 16.061], [9.83, 5.72, 16.16], [8.67, 9.35, 21.856], [6.006, 0.593, 22.956], [5.865, 9.278, 19.554], [4.864, 5.847, 23.376], [3.424, 5.85, 21.847], [3.103, 5.813, 19.708], [9.786, 4.098, 21.568], [2.392, 5.438, 14.936], [3.109, 9.358, 19.737], [0.762, 4.1, 22.954], [3.42, 9.35, 21.854], [4.859, 9.346, 23.382], [2.007, 0.607, 21.372], [8.549, 5.67, 14.819], [1.261, -0.14, 15.225], [6.244, 3.731, 15.973], [5.68, 0.284, 17.56], [8.436, 5.83, 19.723], [8.603, 6.041, 12.979], [7.324, 8.215, 12.821], [5.82, 7.249, 15.759], [7.992, 8.65, 14.402], [0.547, 1.352, 14.747], [0.413, 0.602, 17.807], [6.69, 2.144, 16.399], [5.089, 9.611, 13.968], [9.245, 4.437, 12.447], [7.486, 7.166, 15.253], [8.416, 0.497, 17.714], [4.491, 3.169, 15.563], [7.492, 0.35, 12.395], [9.502, 5.84, 17.96], [9.848, 4.348, 14.072], [10.458, 4.372, 11.279], [3.59, 4.632, 15.843], [7.233, 4.626, 15.019], [4.498, 8.145, 14.915], [2.926, 7.164, 14.259], [1.992, 2.501, 14.71], [9.656, 9.591, 11.964], [3.709, 2.041, 14.326], [5.814, 7.665, 17.545], [6.174, 0.628, 15.858]]}, "run_times": ["melt and quench of 2 cells with the learned potential PET-MAD, 64 runs (174 atoms): 3,056 to 6,190 s each on 4 vCPUs (AMD EPYC).", "r²SCAN relaxation, 128 runs (174 atoms): 103 to 1,002 s each on 16 vCPUs (AMD EPYC, Intel Xeon).", "HSE06 single point, 4 runs (174 atoms): 357 to 930 s each on 16 vCPUs (AMD EPYC, Intel Xeon)."]}